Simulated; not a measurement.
{"formula": "MoFe3Ir12", "space_group": "P4/mmm", "property": "magnetic ground state among collinear orders", "method": {"name": "r²SCAN", "program": "dft", "known_error": "On metals of V to Ni other than oxides and halides in our tests, it told rightly whether a magnet has a net moment or is an antiferromagnet in 82 of 96, made strong magnets' net moments 14% too large on average, and gave moments to 13 of 22 that have no magnetic order. Its competing phases and elements may have used any of our builds. Put on one zero, their energies agreed within 0.13 meV per atom in nine of ten, but about one magnetic run in fifty ended in another state."}, "notes": ["The moments are spins alone, and a site's is that within a sphere whose radius is about 0.4 of its atom's shortest bond.", "A label such as Fe1 counts that element's sites, in the structure's order.", "The values with spin–orbit coupling rest on a further run, with no atom moved and the spins started along c. All the others leave it out.", "r²SCAN puts the magnetic metals Cr, Fe and Co too low in energy beside many of their compounds, so one that has been made can seem unstable, most of all where that element is among its competing phases.", "Plain r²SCAN's moments in the antiferromagnetic metals that we tested were about right where the measured ones are large, but 1 to 2 μB too high where those are about 2 μB or less. Plain r²SCAN also gives moments, small or large, to many metals that have no magnetic order."], "caution": "Some of these results are doubtful; see the notes after them.", "structure": {"cell": {"a": 3.819, "c": 15.321}, "sites": [["Mo", "1a", 0, 0, 0], ["Fe", "1b", 0, 0, 0.5], ["Fe", "2g", 0, 0, 0.2547], ["Ir", "1c", 0.5, 0.5, 0], ["Ir", "1d", 0.5, 0.5, 0.5], ["Ir", "2h", 0.5, 0.5, 0.2507], ["Ir", "4i", 0, 0.5, 0.125], ["Ir", "4i", 0, 0.5, 0.3759]], "relaxed_in": "r²SCAN", "starting_structure": "a calculated one from the Alexandria database"}, "values": {"magnetic_order": "antiferromagnetic", "kind_of_order_is_decided_in_this_method": false, "net_moment_μB_per_formula_unit": 0.0, "site_moments_μB": {"Fe1": [3.23, -3.23], "Fe2": [3.3, -3.3]}, "with_spin_orbit": {"sizes_of_spin_moments_μB": {"Fe": 3.27}}, "without_it_on_the_same_k_points": {"sizes_of_spin_moments_μB": {"Fe": 3.29}}, "list_of_orders": [{"order": "the ground state's order (spins opposed in all of the Fe1–Fe2 pairs at 3.76 Å, half of the Fe1–Fe1 pairs at 3.83 Å and all of the Fe2–Fe2 pairs at 7.76 Å)", "energy_meV_per_magnetic_atom": -62}, {"order": "spins opposed in all of the Fe1–Fe2 pairs at 3.76 Å, half of the Fe1–Fe1 pairs at 3.83 Å and none of the Fe2–Fe2 pairs at 7.76 Å", "energy_meV_per_magnetic_atom": -59}, {"order": "spins opposed in all of the Fe1–Fe2 pairs at 3.76 Å, none of the Fe1–Fe1 pairs at 3.83 Å and all of the Fe2–Fe2 pairs at 7.76 Å", "energy_meV_per_magnetic_atom": -55}, {"order": "parallel spins", "energy_meV_per_magnetic_atom": 0}]}, "ground_state": {"method": "r²SCAN", "program": "dft", "energy_above_hull_meV_per_atom": 15}, "notes_on_the_results": {"notes": ["By their coarse meshes of k-points, the list's energies can be several meV off.", "The magnetic order is undecided, since the lowest states are too close to rank with confidence. One of them has a net moment of 3.6 μB per formula unit, and the values are for another. Spins are opposed in all of the Fe1–Fe2 pairs at 3.76 Å and in half of the Fe1–Fe1 pairs at 3.82 Å. The spins form alternating (101) layers, 0.9 to 1.9 Å apart.", "This is the lowest state found from 14 collinear starts. The list's distances and energies, per Fe, are from rougher runs with fewer k-points, on the structure relaxed from parallel spins. With the two compared states relaxed and with the full k-points, this state lies 57 meV per Fe below parallel spins. The list leaves out further states, from −53 up.", "In its magnetic order, a distortion strains the crystal by up to 0.3%, which is averaged out in the structure that is given."]}}